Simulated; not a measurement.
{"property": "adsorption energy", "adsorbate": "EtSH", "adsorbate_name": "ethanethiol", "adsorbate_formula": "C2H6S", "surface": "a free monolayer of WS₂", "series": ["Adsorption of ethyl compounds, EtX, on a free monolayer of WS₂, changing the head group X", "Adsorption of EtSH on layered materials, changing the material"], "definition": "The energy of the slab with one adsorbate, less those of the relaxed clean slab and the free adsorbate, so that a negative one means binding. It has no zero-point, thermal or spin–orbit term.", "method": "Plane-wave PAW DFT, with a dipole correction and Gaussian smearing of 0.01 eV, extrapolated to none. r²SCAN+rVV10 relaxed the slabs at a cutoff of 570 eV with a shifted 2×2 mesh. rev-vdW-DF2, RPBE-D3, HSE06-D3 and ωB97M-V are self-consistent single points on those structures, at 510 eV (570 for ωB97M-V). D3 is the dftd3 library's, with zero damping for RPBE and Becke–Johnson damping for HSE06. The free adsorbate is in a box, at Γ, relaxed from a conformer that the learned potential OrbMol chose. The DFT code's cutoffs are the middle of a smooth edge, and its single points have its search for lower electronic states. The slab's runs have no spin, and that with the adsorbate was tested for a magnetic state.", "slab": "The sheet has the bulk crystal's lattice, and one atom is held so that it can't drift. Its cell has 32 S and 16 W, and one adsorbate on one side, which is 0.72 per nm².", "search": "The learned potential PET-MAD with D3 proposed poses from 80 starts and 48 further moves. DFT took a few steps in 10 trials, and went on to relax 4. The search was for the whole molecule, and didn't look for its reactions, whose products may lie much lower. Starts were put in contact, so a barrier may lie between the gas and a structure here.", "known_errors": "Against 9 measured energies of hydrocarbons, N₂ and CO on graphite or graphene, r²SCAN+rVV10 passed our check. It missed them by 0.01 eV on average (3% of their mean), and changes between like cases by 0.02 eV (7%). The other methods' errors in the energies were 6% in rev-vdW-DF2 and 6% in RPBE-D3. None of those adsorbates had S, so this case counts as unchecked. In 76 adsorptions of molecules on silicon and, less often, its oxide and nitride, mostly weak ones, the mean differences from our values corrected to CCSD(T) were 8% (0.05 eV) for r²SCAN+rVV10, 10% for rev-vdW-DF2, 12% for ωB97M-V, 15% for RPBE-D3 and 17% for HSE06-D3. In 70 random cases, two searches that were at least as thorough as this one differed by over 0.05 eV in five (by up to 1.2 eV, or about 50%), and in a sixth only one of them found a minimum with the molecule whole. So a lower structure is missed in a few per cent or more. In 25 cases, 1.3 to 2 times the area moved the energy by 0.02 eV on average (1%), and 0.19 at most. In 27 cases on nine crystalline faces, a slab half as thick again moved it by 0.01 eV on average (1%) and 0.08 at most, but on rutile TiO₂(110) the thickness moved it by up to 0.3 eV (12%).", "adsorption_energy_eV": {"r²SCAN+rVV10": -0.33, "rev-vdW-DF2": -0.33, "RPBE-D3": -0.39, "HSE06-D3": -0.5, "ωB97M-V": -0.39}, "agreement": "The 5 functionals agree on the sign. They span 0.17 eV, or 52% of r²SCAN+rVV10's value.", "in_r²SCAN+rVV10": {"geometry": {"about": "A bond here is a distance within 0.4 Å of the sum of two covalent radii, or 0.3 Å with H.", "binding": "No atom of it is within bonding distance of the surface, and it has no ordinary hydrogen bond.", "pair_that_comes_nearest_to_a_bond_ang": {"adsorbate H to surface S": 2.88}, "height_of_its_lowest_C_over_the_outermost_S_ang": 3.27, "largest_move_in_the_slab_but_for_H_ang": {"S": 0.01}, "shortest_distance_to_its_periodic_images_ang": 9.02}, "parts_of_the_energy_eV": {"straining_the_slab": 0.0, "straining_the_adsorbate": 0.0, "joining_the_two_in_those_shapes": -0.33}, "rVV10's_term_within_the_whole_eV": -0.23, "bader_charges_e": {"net_on_the_adsorbate's_atoms": 0.01}, "dipole_of_the_free_adsorbate_debye": 1.72, "shift_of_the_vacuum_level_on_adsorption_eV": 0.07, "structure": {"about": "In Å, from the slab's nearest atom, with z along the outward normal.", "cell_ang": [[12.682, 0.0, 0.0], [-6.341, 10.983, 0.0], [0.0, 0.0, 24.0]], "adsorbate": ["C 1.94 -0.67 3.57", "C 1.86 0.81 3.27", "S 3.44 1.69 3.43", "H 0.95 -1.13 3.49", "H 2.60 -1.17 2.85", "H 2.34 -0.86 4.57", "H 1.45 0.99 2.28", "H 1.20 1.32 3.99", "H 4.13 0.91 2.58"], "nearest_atoms_of_the_slab": ["S 0.00 0.00 0.00", "S 1.59 2.75 0.00", "S 3.17 0.00 0.00", "S 4.76 2.75 0.00", "S 1.59 -2.75 0.00", "S 6.34 0.00 0.00", "W 1.59 0.92 -1.56", "S 4.76 -2.74 0.00", "S -1.58 2.75 0.00", "W 4.76 0.92 -1.56"]}}, "orbital_levels_from_the_vacuum_eV": {"about": "A thin slab's edges differ from a thick crystal's, and may be those of either face. An empty level within 1.2 eV of the vacuum is left out.", "r²SCAN+rVV10": {"clean_slab_over_the_whole_zone": {"highest_filled": -5.95, "lowest_empty": -3.98}, "free_adsorbate": {"highest_filled": -5.78}, "clean_slab_on_the_mesh": {"highest_filled": -6.01, "lowest_empty": -3.9}, "with_the_adsorbate_on_the_mesh": {"highest_filled": -5.9, "lowest_empty": -3.97, "shares_of_those_on_the_adsorbate": [0.89, 0.0]}}, "HSE06": {"clean_slab_over_the_whole_zone": {"highest_filled": -6.12, "lowest_empty": -3.79}, "free_adsorbate": {"highest_filled": -6.4}, "clean_slab_on_the_mesh": {"highest_filled": -6.19, "lowest_empty": -3.69}, "with_the_adsorbate_on_the_mesh": {"highest_filled": -6.28, "lowest_empty": -3.79, "shares_of_those_on_the_adsorbate": [0.03, 0.0]}}}, "runs_below": "They are those on the slab with its adsorbate, and any that ran out of memory. The references' had like inputs, and are left out with their warnings. The first steps were stopped after six on purpose, which the DFT code can call a failure.", "run_times": ["search for poses with the learned potential PET-MAD-S 1.6.0 and D3 (57 atoms): 413 s on 16 vCPUs (Intel Xeon).", "r²SCAN+rVV10 first steps from several poses in the DFT code, 3 runs (57 atoms): 325 to 728 s each on 8 vCPUs (AMD EPYC).", "r²SCAN+rVV10 relaxation, 4 runs (57 atoms): 42 to 445 s each on 8 vCPUs (AMD EPYC).", "r²SCAN+rVV10 single point, 2 runs (57 atoms): 307 to 418 s each on 8 vCPUs (AMD EPYC).", "rev-vdW-DF2 and RPBE single points (57 atoms): 64 s on 8 vCPUs (AMD EPYC).", "HSE06 single point (57 atoms): 18 s on one H200.", "ωB97M-V single point (57 atoms): 46 s on one H100."]}